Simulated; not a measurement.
{"film": "amorphous In–Ga–Zn oxide (In:Ga:Zn = 2:1:1)", "defect": "one N in place of an O", "series": "N atoms in place of O in amorphous In–Ga–Zn oxide (In:Ga:Zn = 2:1:1), from site to site", "method": "Plane-wave PAW DFT in our DFT code, at the one k-point (¼, ¼, ¼) and at the film's own fixed lattice. r²SCAN found the structures, with the middle of a smooth cutoff at 330 eV in the searches and then at 540 eV. HSE06, DD-PBE0 and HISS are single points at those structures, at 510 eV. DD-PBE0 has 1/ε∞ = 0.267 of exact exchange, by the film's calculated ε∞, and HISS is a double range-separated hybrid. An even number of electrons was relaxed without spin, and then tested for a lower magnetic state in r²SCAN, but not in the hybrids. \"HSE06, relaxed\" is no single point, but has each structure converged again in HSE06. At each charge DFT relaxed starting structures about the site. Where a first round of those gave a form of the wanted sort, with an even number of electrons, a learned potential proposed more. The lowest form of that sort was taken, which needn't be the lowest in the cell. Where hops were searched, it then settled, step by step, into any lower minimum that it reaches with its charge kept, either over less than 0.2 eV or, if that minimum is no hop away, by a way no higher than its lowest hop. The film wasn't annealed about it. At −1 it's the ion N³⁻ at the chosen O's site, or within 2.5 Å of it. At 0 that N has one hole, and at +1 it's bonded to a neighbouring O, wherever the two then lie. A lone N with two holes, or one that is bonded to several O, wasn't searched. A single hole counts as trapped if two atoms have at least 0.45 of its spin in r²SCAN, by Hirshfeld's moments. r²SCAN tends to spread a hole, and to distort the film too little about it. It may find none where a hybrid would, and the hybrids' single points may bind one too weakly. That, or a missed form, would make the correlation energy U too low. A formation energy has the Fermi level at the same method's conduction edge, counts N from ½N₂ and O from ½O₂ at rest, and has Kumagai and Oba's correction for a charge's images. A level (q/q′) is the Fermi level at which those charges' lowest forms tie. Unless they say otherwise, levels are counted from the same method's conduction edge in the perfect cell, with its atoms at rest, so a positive one is in the band. The valence edge is that cell's highest filled level, and a level under it means that the holes would rather be in the band. Two charges' forms may lie at different places, and what is calculated from both then includes the energy of that move. The edges are from a 2×2×2 mesh through Γ. Electrons that spread over more than a quarter of the atoms are the band's, and give no value. Atoms' charges and spins, lengths and harmonic wavenumbers are r²SCAN's, the last with all but the defect's own atoms held. A free energy adds the ideal gases, those atoms' modes and an O₂'s spin states, less the chosen O's three modes for each O of the film that those atoms include or replace, and no other change in the film's vibrations or edges. To see whether the glass itself had relaxed, each of r²SCAN's forms was undone and relaxed, which can miss a gain. A form one hop away wasn't, and may include one. It's the end of a hop that was recorded, and others may end lower. In, Ga and Zn count as bonded to O, F or N within 2.65, 2.35 and 2.5 Å, and to Cl within 0.35 more. Two anions are bonded within 2.1 Å, or 2.3 with Cl. A metal's count of O leaves out an added O₂. Its bond to O is broken or made if it passes that length by 0.15 Å on both sides. Coordinates are in Å from the middle of the defect's anions, or from the O that has most of a lone hole, as are a form's distances to the chosen site and to other forms. The film's change leaves out any atom that is added or taken out, with its bonds.", "film's_making": "The film is modelled by 8 cubic, periodic and stoichiometric cells of 171 atoms, with no surface and no hydrogen of their own. A learned potential cooled each from a melt, at 10 K/ps from 1,900 to 700 K, at no pressure. r²SCAN relaxed the cells to zero pressure, though a cube keeps a shear stress of about 1 GPa, and aged them: it put a vacancy (neutral, and +2) or a proton at each O, or a hydride beside each metal atom, relaxed, undid that and relaxed again, and kept any form that was over 0.04 eV lower with no O–O or metal–metal bond. A wider search can still find lower ones. A sputtered or ALD film isn't made so, and its structure may differ.", "known_errors": "At 30 sites of ten such defects in three compositions, r²SCAN's search was repeated with up to twice the starts and other random shakes. Of their 55 forms, 51 kept their energy within 0.05 eV. The other four differed by 0.3 to 0.5 eV (20 to 35% of r²SCAN's mean gap), two each way, so a search can miss a lower form. In cells four times as large, relaxed again in r²SCAN at the lower cutoff and with no new search, 55 formation energies moved by 0.13 eV, and 39 levels by 0.12 (root mean squares; both about 9% of that gap). Those of charged added O, of two holes and of two trapped electrons moved by up to 0.5. At the same structures, 16 r²SCAN levels differed in VASP by 0.04 eV, and 47 formation energies by 0.08 (root mean squares; 3 and 6% of that gap). From each method's conduction edge, 27 two-electron levels of added O, and of N, F or Cl in an O's place, lay on average 0.60 eV higher in r²SCAN than in the RPA with G₀W₀'s edge, and 0.42 higher in HSE06 (20 and 14% of G₀W₀'s gap). DD-PBE0's and HISS's differed from the RPA's by 2 and 4% of it (root mean squares).", "lab_check": "No energy or level of this defect in an amorphous film was compared with a measurement, so those and their trends with composition are unchecked. In crystals, the enthalpies of making Zn₃N₂, GaN and InN from their metals' oxides and N₂, with O₂ given off, were compared with measured ones, at 298 K and with r²SCAN's harmonic modes. HSE06's were 8% too low (0.39 eV for each N; a root mean square), which misses our bar of 0.2 eV, DD-PBE0's 8%, r²SCAN's 6% and HISS's 3%. HSE06's changes between metals were off by 22% of the measured changes, within our bar of 50%. In crystalline ZnO, the (0/−1) level's depth under the conduction edge was compared with a measured optical threshold. HSE06's was 45% too shallow (0.95 eV), which misses our bar of 0.3 eV, r²SCAN's 72%, DD-PBE0's 30% and HISS's 27%, though a threshold can overstate a level's depth. There HSE06 puts most of the neutral form's hole on N, as is observed. The level's change between oxides is unchecked. HSE06's gap of amorphous InGaZnO₄ is 21% under measured ones, and DD-PBE0's and HISS's are 8 to 9% over.", "cell": {"atoms": "In36 Ga18 Zn18 O99", "side_Å": 13.19, "film's_density_g/cm³": 6.1}, "site": "cell 5, site 77 (In2Zn2), an O that was chosen at random, apart from its cell's others", "that_O_in_the_perfect_film": {"its_metals_(and_how_many_O_each_has)": "Zn at 1.99 Å (5 O), Zn at 2.02 Å (4 O), In at 2.15 Å (6 O), In at 2.17 Å (6 O)", "Bader_charge_e": -1.3, "electron's_potential_energy_over_the_mean_at_O_eV": -0.05, "atoms_within_3.5_Å_of_it_xyz": "O 0.00 0.00 0.00; Zn 1.38 -1.14 0.86; Zn 0.48 0.66 -1.85; In -0.11 1.40 1.63; In -1.94 -0.66 -0.70; O -1.45 0.72 -2.24; O 1.71 0.24 2.35; O -1.20 2.70 0.27; O 1.55 -2.60 -0.33; O -1.60 0.25 2.67; O 1.46 2.26 -1.63; O 0.20 -2.07 2.51; O 3.26 -0.35 -0.14; O -2.36 -2.28 0.56; O 1.65 -0.47 -2.93; O 1.57 2.88 1.00; O -3.31 0.92 0.05; Zn -1.76 -1.80 2.39"}, "cell's_gap_eV": {"r²SCAN": 1.26, "HSE06": 2.34, "DD-PBE0": 3.2, "HISS": 3.25, "HSE06, relaxed": 2.39}, "calculated_static_permittivity_in_the_correction": 13.8, "charges": [{"charge": "+1", "starting_structures": "33, of which 2 shared their charge with a band, or had no bond to hold it", "it_is": "N bonded to an O", "bonds": ["O–N at 1.519 Å"], "its_anions": [{"atom": "O", "its_metals_(and_how_many_O_each_has)": "In at 2.02 Å (5 O), Zn at 2.15 Å (5 O)", "Bader_charge_e": -0.85}, {"atom": "N", "its_metals_(and_how_many_O_each_has)": "Zn at 1.94 Å (4 O), Zn at 1.98 Å (3 O), In at 2.18 Å (5 O)", "Bader_charge_e": -0.89}], "from_the_chosen_site_Å": 0.88, "film's_change": {"furthest_move": "O by 1.76 Å", "move_over_0.5_Å": "8 O, 1 Zn and 3 In", "bonds_broken": "3 In–O and 2 Zn–O", "bonds_made": "4 In–O and 3 Zn–O"}, "atoms_within_3.5_Å_xyz": "O -0.54 -0.54 0.05; N 0.54 0.54 -0.05; Zn 2.00 -0.45 0.74; In -2.12 0.48 -0.68; Zn 0.81 1.24 -1.88; Zn -1.26 -0.88 2.05; In 0.33 2.10 1.46; O 0.64 -1.31 2.42; O -1.18 1.45 -2.31; O -1.26 1.12 2.57; O 2.42 -2.01 -0.28; O 2.16 0.99 2.31; O -3.13 -0.31 1.15; O -0.88 3.29 -0.01", "its_own_atoms'_wavenumbers_cm⁻¹": [790, 612, 561, 510, 301, 238], "highest_filled_Kohn–Sham_level,_where_it's_over_the_valence_edge_and_lies_at_the_defect,_from_the_conduction_edge_eV": {"r²SCAN": -0.54, "HSE06": -1.53, "DD-PBE0": -2.37, "HISS": -2.35, "HSE06, relaxed": -1.5}, "formation_energy_eV": {"r²SCAN": 6.17, "HSE06": 6.38, "DD-PBE0": 6.81, "HISS": 7.21, "HSE06, relaxed": 6.38}, "of_which_the_images'_correction_in_r²SCAN_eV": 0.08, "to_add_for_a_free_energy_eV": {"against": "1 bar of N₂ and 0.2 bar of O₂"}}, {"charge": "0", "starting_structures": "7, of which 1 shared their charge with a band, or had no bond to hold it", "its_anions": [{"atom": "N", "its_metals_(and_how_many_O_each_has)": "Zn at 2.00 Å (3 O), Zn at 2.04 Å (4 O), In at 2.16 Å (4 O), In at 2.19 Å (5 O)", "Bader_charge_e": -1.22, "spin": 0.62}], "atoms_with_at_least_0.1_of_the_hole's_spin": [{"atom": "N", "its_metals_(and_how_many_O_each_has)": "Zn at 2.00 Å (3 O), Zn at 2.04 Å (4 O), In at 2.16 Å (4 O), In at 2.19 Å (5 O)", "Bader_charge_e": -1.22, "spin": 0.62, "is_the_defect's_own_atom": true}], "from_the_chosen_site_Å": 0.02, "film's_change": {"furthest_move": "O by 0.57 Å", "move_over_0.5_Å": "1 O", "bonds_broken": "1 In–O", "bonds_made": "1 In–O"}, "atoms_within_3.5_Å_xyz": "N 0.00 0.00 0.00; Zn 0.48 0.59 -1.84; Zn 1.51 -1.07 0.84; In -2.03 -0.50 -0.52; In -0.10 1.39 1.69; O -1.47 0.68 -2.23; O -1.20 2.61 0.24; O 1.75 0.23 2.38; O 1.56 -2.56 -0.31; O 1.46 2.21 -1.64; O -1.65 0.25 2.68; O 0.20 -2.05 2.50; O 3.27 -0.36 -0.15; O -2.36 -2.31 0.50; O 1.66 -0.48 -2.96; O 1.57 2.88 1.02; Zn -1.76 -1.82 2.36; In 3.03 1.75 -0.14", "formation_energy_eV": {"r²SCAN": 4.76, "HSE06": 4.93, "DD-PBE0": 4.96, "HISS": 5.1, "HSE06, relaxed": 4.92}}, {"charge": "−1", "starting_structures": "25", "it_is": "a nitride ion", "its_anions": [{"atom": "N", "its_metals_(and_how_many_O_each_has)": "Zn at 1.90 Å (3 O), Zn at 1.95 Å (3 O), In at 2.10 Å (4 O), In at 2.12 Å (5 O)", "Bader_charge_e": -1.53}], "from_the_chosen_site_Å": 0.05, "film's_change": {"furthest_move": "O by 0.57 Å", "move_over_0.5_Å": "1 O", "bonds_broken": "1 In–O and 1 Zn–O", "bonds_made": "1 In–O"}, "atoms_within_3.5_Å_xyz": "N 0.00 0.00 0.00; Zn 1.09 -1.28 0.89; Zn 0.49 0.64 -1.77; In -1.98 -0.45 -0.53; In -0.08 1.40 1.59; O -1.49 0.74 -2.26; O 1.75 0.22 2.37; O -1.22 2.73 0.24; O -1.64 0.28 2.66; O 1.79 -2.60 -0.22; O 1.47 2.28 -1.69; O 0.16 -2.06 2.56; O -2.34 -2.29 0.49; O 1.68 -0.43 -2.96; Zn -1.81 -1.76 2.35; O 1.60 2.92 0.97", "its_own_atoms'_wavenumbers_cm⁻¹": [692, 545, 509], "highest_filled_Kohn–Sham_level,_where_it's_over_the_valence_edge_and_lies_at_the_defect,_from_the_conduction_edge_eV": {"r²SCAN": -0.66, "HSE06": -1.66, "DD-PBE0": -2.5, "HISS": -2.46, "HSE06, relaxed": -1.73}, "formation_energy_eV": {"r²SCAN": 4.21, "HSE06": 3.97, "DD-PBE0": 3.62, "HISS": 3.76, "HSE06, relaxed": 3.93}, "of_which_the_images'_correction_in_r²SCAN_eV": 0.09, "to_add_for_a_free_energy_eV": {"against": "1 bar of N₂ and 0.2 bar of O₂", "100 °C": -0.04}}], "between_the_charges'_forms_in_r²SCAN_Å": {"+1 and 0": 0.9, "+1 and −1": 0.8, "0 and −1": 0.0}, "levels_from_the_conduction_edge_eV": {"(+1/−1)": {"r²SCAN": -0.98, "HSE06": -1.21, "DD-PBE0": -1.59, "HISS": -1.73, "HSE06, relaxed": -1.23}, "(+1/0)": {"r²SCAN": -1.41, "HSE06": -1.45, "DD-PBE0": -1.85, "HISS": -2.11, "HSE06, relaxed": -1.46}, "(0/−1)": {"r²SCAN": -0.55, "HSE06": -0.97, "DD-PBE0": -1.34, "HISS": -1.34, "HSE06, relaxed": -0.99}}, "those_levels_over_the_valence_edge_eV": {"(+1/−1)": {"r²SCAN": 0.28, "HSE06": 1.14, "DD-PBE0": 1.61, "HISS": 1.52, "HSE06, relaxed": 1.17}, "(+1/0)": {"r²SCAN": -0.15, "HSE06": 0.89, "DD-PBE0": 1.35, "HISS": 1.14, "HSE06, relaxed": 0.93}, "(0/−1)": {"r²SCAN": 0.71, "HSE06": 1.38, "DD-PBE0": 1.86, "HISS": 1.9, "HSE06, relaxed": 1.4}}, "correlation_energy_U,_the_second_electron's_level_less_the_first's_eV": {"r²SCAN": 0.85, "HSE06": 0.48, "DD-PBE0": 0.51, "HISS": 0.76, "HSE06, relaxed": 0.47}, "stablest_of_these_charges_at_the_conduction_edge,_before_any_hop": {"r²SCAN": "−1", "HSE06": "−1", "DD-PBE0": "−1", "HISS": "−1", "HSE06, relaxed": "−1"}, "those_methods_agree_on_it": true, "formation_energy_of_this_site's_bare_vacancy,_before_any_settling_elsewhere,_by_charge_eV": {"+2": {"r²SCAN": 4.24, "HSE06": 4.49, "DD-PBE0": 5.28, "HISS": 5.64, "HSE06, relaxed": 4.52}, "0": {"r²SCAN": 4.13, "HSE06": 3.9, "DD-PBE0": 3.95, "HISS": 4.33, "HSE06, relaxed": 3.89}}, "energy_of_filling_it_from_½N₂,_with_electrons_at_the_conduction_edge_eV": {"from charge 0 to −1": {"r²SCAN": 0.08, "HSE06": 0.07, "DD-PBE0": -0.33, "HISS": -0.58, "HSE06, relaxed": 0.03}, "from charge +2 to −1": {"r²SCAN": -0.02, "HSE06": -0.52, "DD-PBE0": -1.66, "HISS": -1.88, "HSE06, relaxed": -0.59}}, "notes": ["In r²SCAN the level (+1/0) is under the valence edge, so that charge's holes would rather be in the band."], "note_on_the_runs": "A run of rough relaxations has up to four, with the time of all and the steps of the longest.", "run_times": ["rough r²SCAN relaxations of a search, in our DFT code, 32 runs (171 atoms): 96 to 1,888 s each on 4 vCPUs (AMD EPYC, Intel Xeon).", "relaxations with a learned potential, and not DFT, 2 runs (171 atoms): 7 s each on one shared H100.", "r²SCAN relaxation and single point, in our DFT code, 7 runs (171 atoms): 178 to 927 s each on 8 vCPUs (AMD EPYC, Intel Xeon).", "single points in HSE06, DD-PBE0, HISS, with the search for lower states, in our DFT code, 4 runs (171 atoms): 45 to 132 s each on one H100.", "HSE06 relaxation and single point, in our DFT code, 3 runs (171 atoms): 26 to 61 s each on one H100.", "r²SCAN force constants by finite differences, in our DFT code, 3 runs (171 atoms): 191 to 479 s each on 8 vCPUs (AMD EPYC).", "the molecule N₂ in each method, with its modes, in our DFT code (2 atoms): 489 s on 8 vCPUs (Intel Xeon).", "the molecule O₂ in each method, in our DFT code (2 atoms): 291 s on 8 vCPUs (AMD EPYC).", "rough r²SCAN relaxations of a search, in our DFT code (171 atoms): 49 s on 8 vCPUs (AMD EPYC).", "HSE06 relaxation and single point, in our DFT code (171 atoms): 23 s on one H200.", "single points in r²SCAN, HSE06, DD-PBE0, HISS, with the search for lower states, in our DFT code (171 atoms): 144 s on one H200.", "single points in HSE06, with the search for lower states, in our DFT code (171 atoms): 37 s on one H200."]}